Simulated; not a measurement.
{"formula": "MnFeBr4", "space_group": "C2/m", "property": "Bader charges", "method": {"name": "r²SCAN+U+rVV10 (U = 1.7 eV on Mn and 2.5 eV on Fe), with Bader's analysis of the density", "program": "our DFT code", "known_error": "In our tests on over 100 crystals, our DFT code's and VASP's mean charges of an element differed by 0.01 e in the median, and by about 0.3 e at most, in perchlorates, where our DFT code's match a calculation with all the electrons."}, "notes": ["Sites are numbered by element in the order of the structure's list, and are given only where an element's atoms differ by 0.05 e or more.", "A Bader charge is not an oxidation state: in a salt it's usually smaller, and in an alloy it also counts how the atoms share the space.", "Our own script averages the atoms' charges, and gives any maximum of the density on a bond between two like atoms of a non-metal or metalloid to those atoms.", "The remaining notes are on the crystal's structure and ground state.", "In our tests on five chlorides and bromides, the gap in r²SCAN with a U was up to 1.5 eV too narrow.", "r²SCAN+U+rVV10 can choose the wrong magnetic order, or give one to a crystal that really has none.", "With a U, an order of the d orbitals can distort a crystal far more than it really does."], "structure": {"cell": {"a": 6.643, "b": 3.791, "c": 12.697, "beta": 100.35}, "sites": [["Mn", "2a", 0, 0, 0], ["Fe", "2d", 0, 0.5, 0.5], ["Br", "4i", 0.206, 0, 0.6182], ["Br", "4i", 0.3751, 0, 0.1231]], "relaxed_in": "r²SCAN+U+rVV10 (U = 1.7 eV on Mn and 2.5 eV on Fe)", "starting_structure": "a calculated one, made by putting other elements into a structure from the Materials Project or the Crystallography Open Database and relaxing it with the learned potential PET-OMat"}, "values": {"mean_charges_e": {"Mn": 1.35, "Fe": 1.25, "Br": -0.65}, "charges_of_unlike_sites_e": {"Br1": -0.62, "Br2": -0.67}, "mean_basin_volumes_Å3": {"Mn": 12.0, "Fe": 11.9, "Br": 33.3}}, "ground_state": {"method": "r²SCAN+U+rVV10", "program": "our DFT code", "energy_above_hull_meV_per_atom": 2, "magnetic_order": "ferrimagnetic"}, "notes_on_the_results": {"notes": ["The remaining notes are on the crystal's structure and ground state.", "The crystal's structure is within 0.1 Å of space group R-3m.", "The crystal's relaxation began in space group R-3m with 6 atoms in the primitive cell, and didn't keep that symmetry."]}, "run_times": {"this_property": ["Our DFT code, r²SCAN+U+rVV10 single point with Bader charges (6 atoms, 240 k-points, spin-polarised): 21 s on 16 vCPUs (Intel Xeon)."]}}